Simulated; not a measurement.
{"formula": "SrYCuSe2S", "space_group": "Cmcm", "property": "refractive index and optical absorption", "method": {"name": "r²SCAN by independent particles, moved to HSE06's gap, without excitons, local fields, phonons or spin–orbit coupling", "program": "dft", "known_error": "In our tests on 54 crystals with direct gaps over 1.2 eV, it missed the refractive index measured below the gap by 3% on average, while Abbe numbers were about a quarter too high, and absorption near the edge was often only half the measured."}, "notes": ["The onsets share the error of HSE06's gap. In our tests on 80 compounds of Cu or Ag, HSE06 missed the measured gap by 0.35 eV on average, and was usually too narrow.", "Coordinates of k are in the reciprocal axes of the conventional cell.", "The remaining notes are on the crystal's structure and ground state.", "r²SCAN puts Cu's and Ag's filled d levels too high, so such a compound's gap is typically 0.6 to 1.1 eV too narrow, and can close."], "values": {"refractive_index_at_long_wavelengths": 2.52, "electronic_permittivity": 6.33, "refractive_index_at_589_nm": 2.69, "refractive_index_at_589_nm_by_polarisation": {"along a": 2.73, "along b": 2.66, "along c": 2.7}, "birefringence_at_long_wavelengths": 0.058, "birefringence_at_589_nm": 0.063, "abbe_number": null, "onset_of_direct_absorption_at_1_per_μm_eV": 2.71, "onset_above_band_gap_eV": 0.75, "onset_of_direct_absorption_at_10_per_μm_eV": 3.65, "direct_absorption_at_589_nm_per_μm": 0, "efficiency_of_an_ideal_solar_cell_0.5_μm_thick_by_direct_absorption_percent": 7.0}, "structure": {"cell": {"a": 4.041, "b": 13.399, "c": 10.32}, "sites": [["Sr", "4c", 0, 0.2613, 0.25], ["Y", "4a", 0, 0, 0], ["Cu", "4c", 0, 0.5253, 0.25], ["Se", "8f", 0, 0.3586, 0.5661], ["S", "4c", 0, 0.9294, 0.25]], "relaxed_in": "r²SCAN", "starting_structure": "a calculated one from the Open Quantum Materials Database"}, "ground_state": {"method": "r²SCAN", "program": "dft", "energy_above_hull_meV_per_atom": 0, "magnetic_order": "none"}, "notes_on_the_results": {"notes": ["Every transition is moved up by 0.68 eV, which makes the least direct gap 2.32 eV, as in HSE06. The band gap in HSE06 is 1.96 eV, and without phonons nothing is absorbed between the two.", "The transition across r²SCAN's least direct gap, at the zone-boundary point k = (0, 1, 0), is forbidden or nearly so: its Kane energy 2|p|²/m is under 0.01 eV. The first transition at that point whose mean Kane energy is 1 eV or more lies 1.50 eV higher.", "Direct absorption that is under 1 per μm, but can still matter in a thick piece, begins at the least direct gap of 2.32 eV.", "Some polarisation reaches 1 per μm at 2.69 eV, and at 2.95 eV all of them do, a spread of 0.25 eV. By axis, it is first reached at 2.77 eV along a, 2.69 eV along b and 2.95 eV along c.", "Up to 9 eV, the mean ε₂, smoothed, has peaks of 10 at 4.4 eV, 8.0 at 6.6 eV and 8.3 at 7.7 eV.", "The mean index rises by 0.1786 from 656 to 486 nm, for an Abbe number of 9.5, which doesn't count, since the crystal absorbs at or near those wavelengths.", "Sunlight (AM1.5G) offers 15.5 mA/cm² above the band gap of 1.96 eV, of which a film 500 nm thick on a mirror, with no reflection at its front, absorbs 4.7 by direct transitions. With only the radiative loss of a perfect absorber with that gap, a film's efficiency would be 7.0%. With so indirect a gap a real film also absorbs with a phonon's help, as silicon does, and could be far more efficient."]}, "run_times": {"this_property": ["HSE06 single point with band energies (12 atoms, 81 k-points, bands at 5 k-points): 30 s on 16 vCPUs (AMD EPYC).", "r²SCAN single point with independent-particle optics, 2 runs (12 atoms, 81 k-points): 14 s (1 k-point for the optics, 41 empty bands) and 4.1 min (73 empty bands) on 4 vCPUs (AMD EPYC).", "Together these used 25 vCPU-minutes."]}}